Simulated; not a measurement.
{"formula": "BaAl4O7", "space_group": "Pnma", "property": "surface energy and band edges", "of": {"face": "(1 0 0)", "termination": "Ba (out of BaAl2O), with 2 O at 1.47 Å, Al2O (out of BaAl2O) at 1.80 Å and 2 O at 2.30 Å beneath it as cut"}, "method": {"name": "r²SCAN on a slab", "program": "dft"}, "notes": ["The cut isn't flat, but goes round some atoms.", "The cut breaks 6.3 Al–O (1.79 Å) and 6.3 Ba–O (2.88 Å) bonds per nm², besides 12.7 Ba–O (3.39 to 3.45 Å) contacts, for the two new faces together.", "The slab is bare and stoichiometric. A learned potential (PET-OMat) chose its cut and starting positions, from which r²SCAN relaxed it, with its middle held.", "The remaining notes are on the crystal's structure and ground state.", "The gap in r²SCAN is typically 20 to 30% too narrow, by our tests."], "caution": "Some of these results are doubtful; see the notes after them.", "structure": {"cell": {"a": 10.263, "b": 12.891, "c": 4.898}, "sites": [["Ba", "4c", 0.1663, 0.25, 0.2266], ["Al", "8d", 0.0922, 0.6319, 0.2937], ["Al", "8d", 0.1569, 0.0016, 0.7997], ["O", "4c", 0.3384, 0.25, 0.7082], ["O", "8d", 0.0693, 0.1162, 0.8025], ["O", "8d", 0.1097, 0.6134, 0.6454], ["O", "8d", 0.1899, 0.5312, 0.1453]], "relaxed_in": "r²SCAN", "starting_structure": "a calculated one from the Materials Project", "slab": {"atoms": 96, "thickness_A": 20.5, "surface_cell": {"a": 4.9, "b": 12.89, "gamma": 90.0}}}, "values": {"surface_energy_J_per_m2": null, "ionisation_energy_eV": null, "electron_affinity_eV": null}, "ground_state": {"method": "r²SCAN", "program": "dft", "energy_above_hull_meV_per_atom": 40, "magnetic_order": "none"}, "notes_on_the_results": {"notes": ["More than 3.5 Å below the face, neighbouring atoms move 0.5 Å against each other as the slab relaxes, so it may no longer be a piece of this crystal. So its figures are unreliable, and none is given as a value.", "The remaining notes are on the crystal's structure and ground state.", "The crystal's relaxation began in space group Pmc2_1 with 48 atoms in the primitive cell, and ended within 0.03 Å of the higher symmetry of space group Pnma.", "Another structure of this formula, one built by analogy with a form of SrAl₄O₇, in space group C2/c, lies 23 meV per atom below the crystal."], "on_the_method": {"known_error": "None applies, since it gives no value."}}, "run_times": {"this_property": ["The learned potential PET-OMat, first guess at the structure, which DFT may not use (48 atoms): 11 s on 4 vCPUs (Intel Xeon).", "The learned potential PET-OMat, screening and relaxations of candidate slabs, 4 runs: from 4.3 min (at most 128 atoms, 1 face) to 26 min (at most 200 atoms, 10 faces) on 16 vCPUs, summing to 53 min.", "r²SCAN relaxation in a fixed cell, 9 runs (cell with vacuum): from 73 s (48 atoms, 8 k-points, 6 steps) to 2.3 h (240 atoms, 4 k-points, 18 steps) on 16 vCPUs, summing to 3.8 h.", "r²SCAN single point, 11 runs: from 9 s (48 atoms, 30 k-points) to 14 min (240 atoms, 4 k-points, cell with vacuum) on 16 vCPUs, summing to 25 min.", "r²SCAN single point, 4 runs (48 atoms): from 26 s (20 k-points) to 32 s (24 k-points) on 4 vCPUs (AMD EPYC), summing to 1.9 min.", "r²SCAN single point with band energies, 4 runs (cell with vacuum): from 5.1 min (96 atoms, 10 k-points, bands at 18 k-points) to 19 min (240 atoms, 4 k-points, bands at 12 k-points) on 16 vCPUs (AMD EPYC), summing to 36 min.", "r²SCAN single point with band energies, 2 runs (48 atoms, bands at 1 k-point): 22 s (8 k-points) and 35 s (12 k-points) on 4 vCPUs (AMD EPYC).", "HSE06 single point with band energies (48 atoms, 8 k-points, bands at 1 k-point): 2.8 min on 32 vCPUs (Intel Xeon).", "HSE06 single point, 2 runs (48 atoms, cell with vacuum): 2.8 min (3 k-points) and 13 min (6 k-points) on 16 vCPUs.", "Together these used 97 vCPU-hours.", "These runs were for 5 cuts of its faces together."]}}